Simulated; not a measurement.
{"formula": "FrRb3Na2Bi2", "space_group": "P3m1", "property": "electric field gradients and quadrupole couplings", "method": {"name": "r²SCAN+rVV10", "program": "dft", "known_error": "In our tests on 74 crystals, 83 quadrupole couplings of various elements lay typically 10% from the measured ones, and within 25% four times in five, though small ones can be far off."}, "notes": ["The gradients are for atoms at rest. Vzz is the tensor's principal value of largest size. A coupling is the size of eQVzz/h, for the isotope's tabulated quadrupole moment Q (Stone, IAEA, INDC(NDS)-0833, 2021, and for Bi arXiv:2503.19488). A site's number counts its element's sites in the structure's order. The gradients are calculated with harder PAW data than usual, which can change the gradients at elements other than Bi by about a tenth.", "Spin–orbit coupling is left out, which can move the gradients at and beside Bi. In our tests it moved some heavy elements' by next to nothing, and Bi's in Bi₂Se₃ by over half.", "The remaining notes are on the crystal's structure and ground state.", "Nearly all the compounds of Fr from which the hull is built are copies of like elements' compounds, so a missing competing phase is likelier than usual.", "Without spin–orbit coupling, the gap in r²SCAN+rVV10 of a compound of Pb, Bi or Po can be far wider than the real one, as it is in PbTe and Bi₂Te₃.", "With spin–orbit coupling a gap in r²SCAN+rVV10 is usually too narrow, so it needn't be nearer the real one than the gap without."], "values": {"sites": {"Fr": {"Vzz_1e21_V_per_m2": -7.6, "asymmetry": 0.0}, "Rb1": {"Vzz_1e21_V_per_m2": -1.18, "asymmetry": 0.0, "isotope": "87Rb", "quadrupole_coupling_size_MHz": 3.81, "highest_NQR_line_MHz": 1.9}, "Rb2": {"Vzz_1e21_V_per_m2": -1.41, "asymmetry": 0.0, "isotope": "87Rb", "quadrupole_coupling_size_MHz": 4.56, "highest_NQR_line_MHz": 2.28}, "Rb3": {"Vzz_1e21_V_per_m2": 0.123, "asymmetry": 0.0, "isotope": "87Rb", "quadrupole_coupling_size_MHz": 0.399, "highest_NQR_line_MHz": 0.199}, "Na1": {"Vzz_1e21_V_per_m2": 1.67, "asymmetry": 0.0, "isotope": "23Na", "quadrupole_coupling_size_MHz": 4.2, "highest_NQR_line_MHz": 2.1}, "Na2": {"Vzz_1e21_V_per_m2": 1.61, "asymmetry": 0.0, "isotope": "23Na", "quadrupole_coupling_size_MHz": 4.04, "highest_NQR_line_MHz": 2.02}, "Bi1": {"Vzz_1e21_V_per_m2": -4.8, "asymmetry": 0.0, "Vzz_axis": "along c", "isotope": "209Bi", "quadrupole_coupling_size_MHz": 49.0, "highest_NQR_line_MHz": 8.16}, "Bi2": {"Vzz_1e21_V_per_m2": 1.84, "asymmetry": 0.0, "Vzz_axis": "along c", "isotope": "209Bi", "quadrupole_coupling_size_MHz": 18.8, "highest_NQR_line_MHz": 3.13}}}, "structure": {"cell": {"a": 5.804, "c": 12.122}, "sites": [["Fr", "1a", 0, 0, 0], ["Rb", "1a", 0, 0, 0.3318], ["Rb", "1b", "1/3", "2/3", 0.4985], ["Rb", "1b", "1/3", "2/3", 0.8201], ["Na", "1c", "2/3", "1/3", 0.1796], ["Na", "1c", "2/3", "1/3", 0.6563], ["Bi", "1a", 0, 0, 0.6578], ["Bi", "1b", "1/3", "2/3", 0.1755]], "relaxed_in": "r²SCAN+rVV10", "starting_structure": "a guess, made by putting other elements into another crystal's structure, with its cell estimated from like compounds, by learned potentials and a fit to DFT's volumes"}, "ground_state": {"method": "r²SCAN+rVV10", "program": "dft", "energy_above_hull_meV_per_atom": 11, "magnetic_order": "none"}, "notes_on_the_results": {"notes": ["By Löwdin's projections, Bi1's p orbital along the axis of Vzz holds 1.59 electrons, and the two across it 1.55 each on average; Bi2's p orbital along the axis of Vzz holds 1.58 electrons, and the two across it 1.56 each on average. These counts move charge from anions to cations, so they compare only between sites with like neighbours, and to about 0.03 electron. In our tests an imbalance of under 0.2 electron followed the gradient poorly."]}, "run_times": {"this_property": ["r²SCAN+rVV10 single point with electric field gradients (8 atoms, 144 k-points, 800 eV cutoff): 3.0 min on 4 vCPUs (Intel Xeon).", "r²SCAN+rVV10 single point (8 atoms, 144 k-points): 80 s on 4 vCPUs (Intel Xeon).", "Together these used 17 vCPU-minutes."]}}